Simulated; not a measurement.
{"formula": "TlLuGeSe3", "space_group": "P2_1/m", "property": "Bader charges", "method": {"name": "r²SCAN+rVV10, with Bader's analysis of the density", "program": "our DFT code", "known_error": "In our tests on over 100 crystals, our DFT code's and VASP's mean charges of an element differed by 0.01 e in the median, and by about 0.3 e at most, in perchlorates, where our DFT code's match a calculation with all the electrons."}, "notes": ["Sites are numbered by element in the order of the structure's list, and are given only where an element's atoms differ by 0.05 e or more.", "A Bader charge is not an oxidation state: in a salt it's usually smaller, and in an alloy it also counts how the atoms share the space.", "Our own script averages the atoms' charges, and gives any maximum of the density on a bond between two like atoms of a non-metal or metalloid to those atoms.", "The values leave out spin–orbit coupling.", "The remaining notes are on the crystal's structure and ground state.", "Without spin–orbit coupling, a narrow gap in r²SCAN+rVV10 of a compound of Sb, Te, Hg or Tl can be too wide as well as too narrow."], "structure": {"cell": {"a": 8.328, "b": 3.933, "c": 10.709, "beta": 107.44}, "sites": [["Tl", "2e", 0.2376, 0.25, 0.2793], ["Lu", "2e", 0.6373, 0.25, 0.1564], ["Ge", "2e", 0.1321, 0.25, 0.5569], ["Se", "2e", 0.1115, 0.25, 0.7823], ["Se", "2e", 0.6122, 0.25, 0.8931], ["Se", "2e", 0.6566, 0.25, 0.4232]], "relaxed_in": "r²SCAN+rVV10", "starting_structure": "a calculated one from the Open Quantum Materials Database"}, "values": {"mean_charges_e": {"Tl": 0.6, "Lu": 1.9, "Ge": 0.59, "Se": -1.03}, "charges_of_unlike_sites_e": {"Se1": -1.01, "Se2": -1.23, "Se3": -0.84}, "mean_basin_volumes_Å3": {"Tl": 30.3, "Lu": 14.3, "Ge": 18.7, "Se": 33.5}}, "ground_state": {"method": "r²SCAN+rVV10", "program": "our DFT code", "energy_above_hull_meV_per_atom": 26, "magnetic_order": "none"}, "notes_on_the_results": {"notes": ["The basins leave out 2% of the cell, where the density is under 0.001 electrons per bohr³."]}, "run_times": {"this_property": ["Our DFT code, r²SCAN+rVV10 single point with Bader charges (12 atoms, 120 k-points): 21 s on 16 vCPUs (Intel Xeon)."]}}